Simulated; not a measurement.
{"formula": "SrCa2Cu2", "space_group": "Cmc2_1", "property": "relaxed structure and formation energy", "method": {"name": "r²SCAN+rVV10", "program": "dft", "known_error": "On layered crystals in our tests, it missed measured formation enthalpies by 0.08 eV per atom and volumes by 1.9% on average. Its competing phases and elements may have used any of our builds. Put on one zero, their energies agreed within 0.13 meV per atom in nine of ten, but about one magnetic run in fifty ended in another state."}, "notes": ["A learned potential took the relaxation's first steps, and DFT finished it. No distortion of lower symmetry was looked for, except any that an order of spins or orbitals brings, so the crystal may be unstable against one.", "The hull is built from a list of measured and predicted phases of these elements, in the same method. Most of those were relaxed by a learned potential and then loosely by DFT, which in a few left the potential's cell as it was.", "In our tests the cohesive energies of 22 transition metals missed by 0.4 eV per atom on average, and a compound carries its elements' errors in proportion.", "The states at the Fermi level are averaged over about 0.1 eV.", "A label such as Ca1 counts that element's sites, in the structure's order.", "The formation energy is relative to fcc Sr (ferromagnetic in r²SCAN+rVV10, unlike the real metal; the moments lower that metal by about 8 meV per Sr atom), fcc Ca and fcc Cu.", "Our list of phases has no other structure of this formula, so none was compared."], "caution": "Some of these results are doubtful; see the notes after them.", "values": {"formation_energy_eV_per_atom": -0.046, "energy_above_hull_meV_per_atom": 22, "cohesive_energy_eV_per_atom": 2.97, "band_gap_eV": 0.0, "states_at_fermi_level_per_eV_per_atom": 0.62, "unenhanced_sommerfeld_coefficient_mJ_per_K2_per_mol_of_atoms": 1.47, "density_g_per_cm3": 3.35, "volume_Å3_per_atom": 29.27, "magnetic_order": "none", "dimensions_of_bonding": 2, "is_polar": true, "nearest_neighbours_Å": {"Cu–Cu": 2.47, "Ca–Cu": 2.93, "Sr–Cu": 3.15}, "neighbours": {"Sr": "4 Cu (1 at 3.15, 2 at 3.18 and 1 at 3.47 Å) and 6 Ca (2 at 3.85 and 4 at 3.89 Å)", "Ca1": "7 Cu (6 at 3.01 to 3.10 and 1 at 3.60 Å), 4 Ca at 3.87 Å and 2 Sr at 3.89 Å", "Ca2": "3 Cu (1 at 2.93 and 2 at 3.03 Å) and 4 Sr (2 at 3.85 and 2 at 3.89 Å)", "Cu1": "2 Cu at 2.47 Å (118° apart), 5 Ca (1 at 3.01, 2 at 3.03 and 2 at 3.10 Å) and 2 Sr at 3.15 and 3.47 Å", "Cu2": "2 Cu at 2.47 Å (118° apart), 5 Ca (4 at 2.93 to 3.05 and 1 at 3.60 Å) and 2 Sr at 3.18 Å"}, "lowest_mixture_of_other_formulas": [{"formula": "CaCu", "space_group": "P2_1/m", "share_of_atoms": 0.8, "formation_energy_eV_per_atom": -0.084, "structure_is_from": "the Materials Project"}, {"formula": "Sr", "share_of_atoms": 0.2}], "energy_above_that_mixture_meV_per_atom": 22}, "structure": {"cell": {"a": 4.23, "b": 22.42, "c": 6.172}, "sites": [["Sr", "4a", 0, 0.1026, 0], ["Ca", "4a", 0, 0.2722, 0.2288], ["Ca", "4a", 0, 0.4412, 0.9963], ["Cu", "4a", 0, 0.1556, 0.4722], ["Cu", "4a", 0, 0.3246, 0.7802]], "relaxed_in": "r²SCAN+rVV10", "before_relaxation": {"source": "a calculated one from the Alexandria database", "space_group": "Cmc2_1", "cell": {"a": 4.266, "b": 22.5, "c": 6.207}, "sites": [["Sr", "4a", 0, 0.1009, 0], ["Ca", "4a", 0, 0.2727, 0.2296], ["Ca", "4a", 0, 0.4421, 0.9971], ["Cu", "4a", 0, 0.1543, 0.4758], ["Cu", "4a", 0, 0.3247, 0.7735]]}}, "notes_on_the_results": {"notes": ["The strongest bonds, judged by their lengths, form layers, and the shortest contact between those is Ca–Ca at 4.06 Å.", "The relaxed crystal is itself among the listed phases, one from Alexandria.", "No lower state came from starting with parallel spins.", "The Ca–Ca contact of 4.06 Å isn't counted as a bond, but is at most 5% longer than the bonds in Ca metal, so the crystal's bonding may well be three-dimensional after all."]}, "run_times": {"relaxation_and_ground_state": ["The learned potential PET-MAD, first guess at the structure, which DFT may not use (10 atoms): 19 s on 4 vCPUs (AMD EPYC).", "r²SCAN+rVV10 single point, 2 runs (10 atoms): 27 s (120 k-points, light settings) and 1.8 min (36 k-points, spin-polarised) on 4 vCPUs (AMD EPYC).", "r²SCAN+rVV10 single point, 2 runs (10 atoms, 120 k-points, spin-polarised, light settings): 18 to 19 s each on 16 vCPUs (AMD EPYC).", "r²SCAN+rVV10 relaxation, 2 runs (10 atoms): 22 s (120 k-points, 6 steps) and 24 s (336 k-points, 3 steps) on 16 vCPUs (AMD EPYC).", "r²SCAN+rVV10 single point with band energies (10 atoms, 189 k-points, bands at 186 k-points): 24 s on 16 vCPUs (AMD EPYC).", "Together these used 39 vCPU-minutes."]}}